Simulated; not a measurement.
{"molecule": "GaH(NMe3)", "what": "How hydrido(trimethylamine)gallium ionises, takes up an electron and breaks into ions, in the gas", "formula": "C3H10GaN", "ligands": {"NMe3": "trimethylamine"}, "about": "Each species is calculated as one molecule in vacuum, in its lowest form found. Molecules are chosen to fill series, and some have never been made.", "series": ["The ions of MH(NMe3), in the gas", "The ions of Ga(NMe3)X, in the gas", "The ions of GaHL (L neutral), in the gas", "The ions of GaHₙ(NMe3), in the gas", "Ions by the loss of H from MH(NMe3), in the gas", "Ions by the loss of X from Ga(NMe3)X, in the gas", "Ions by the loss of H from GaHL (L neutral), in the gas", "Ions by the loss of H from GaHₙ(NMe3), in the gas", "Ions by the loss of NMe3 from MH(NMe3), in the gas", "Ions by the loss of NMe3 from Ga(NMe3)X, in the gas", "Ions by the loss of L from GaHL (L neutral), in the gas", "Ions by the loss of NMe3 from GaHₙ(NMe3), in the gas"], "method": {"program": "PySCF 2.15.1, with density fitting. Our own code converges most of its orbitals, by direct minimisation, moves the atoms, and does some of its sums in a faster order.", "structures": "Relaxed in ωB97X-D3(BJ) and def2-TZVP (def2-SVP on C and H past 12 atoms), with core potentials beyond Kr, and with diffuse s and p functions for an anion. Differences of its forces gave the harmonic vibrations. Hirshfeld's charges and spins rest on spherical, spin-restricted Hartree–Fock atoms in their ground configurations, with fractional fillings.", "search": "A neutral's shapes, conformers and spins were searched with the learned potential OrbMol-v2, and then with DFT. Each ion was relaxed in its likely spins, first in def2-SVP, from the neutral's structure, from forms that the potential proposed and, with up to 8 atoms, from stretched and bent ones. It's the lowest form that any start reached, even if its bonds changed. Other isomers weren't searched for, and may lie lower.", "energies": "Differences of single points on those structures, with all electrons and scalar relativity (X2C), in x2c-TZVPPall with diffuse s, p and d functions (on H, x2c-TZVPall with a diffuse s). Each electronic state is the lowest found in ωB97X-D3(BJ), and the other methods start from it. Open shells are unrestricted, and so is a singlet where that was found to lower it. The main method is ωB97M-V, whose VV10 term is added after convergence, and B2GP-PLYP is a double hybrid. Each species has the spin that is lowest in ωB97M-V, unless all three other functionals put another lower. PBE0, and r²SCAN more so, tend to spread a hole or an extra electron too widely, which makes such ions too stable. An anion counts only if it holds its electron, in ωB97M-V and at its own structure, since the energy of one that doesn't depends on the basis.", "CCSD(T)": "On BHandHLYP's determinant of the same state, in x2c-QZVPPall with diffuse s to f functions (on H, x2c-TZVPPall with diffuse s and p). The empty orbitals are cut to the natural ones with fillings over about 10⁻⁴, and MP2 adds the rest. The valence is correlated, with the outer core of groups 1 to 12 and the filled d shell of groups 13 and 14. It isn't extrapolated to a complete basis.", "shared_terms": "Every method's value includes the same spin–orbit shift, from two-component X2C with Boettger's screening, in a split-valence basis, with 30% exact and 70% non-collinear Slater exchange, whose spin part is scaled where a transition metal's spin would otherwise change. In tests that scaling itself lowered a state by up to 0.14 eV (2% of an ionisation energy), and which states had it isn't recorded. The shift can also miss much of a degenerate level's lowering, which matters most in small radicals of heavy metals. Adiabatic values and thresholds are for 0 K, with the same unscaled zero-point energies. Vertical ones have none. An affinity is positive where the anion lies below the neutral.", "neutrals_whose_search_was_refined_in_PBE0-D3(BJ)_in_dft": ["GaH", "NMe3"]}, "checks_against_measurements": ["On 58 measured vertical ionisation energies of main-group molecules (all closed-shell, and mostly halides, hydrides and organics), ωB97M-V is off by a mean of 0.14 eV (1.3%), which passes the limit of 3% that was set beforehand, as do its trends. It had no case like this one, so this counts as unchecked.", "On 34 measured adiabatic ionisation energies of main-group molecules (mostly small hydrides, halides and alkyls, and none of Ga, In, Sn or Zn), ωB97M-V is off by a mean of 0.16 eV (1.6%), which passes the limit of 3% that was set beforehand, as do its trends. It had no case like this one, so this counts as unchecked.", "On 16 measured thresholds of dissociative ionisation (of halomethanes, three hydrides and three carbonyls), ωB97M-V is off by a mean of 0.25 eV (2.1%), which passes the limit of 3% that was set beforehand, as do its trends. It had no case like this one, so this counts as unchecked.", "Vertical affinities and the other thresholds have no check of their own."], "check_of_the_search": "120 of these molecules, of up to 25 atoms, were drawn at random and calculated again from other starts, with twice the search. Of 63 main-group ones, 59 kept their ionisation energies and adiabatic affinity within 0.05 eV (about 0.5% of an ionisation energy), and in 1 a value changed by over 0.2 eV or only one search found the ion. Of 57 with a transition metal, 54 kept their ionisation energies and adiabatic affinity within 0.05 eV (about 0.5% of an ionisation energy), and in none a value changed by over 0.2 eV or only one search found the ion.", "check_in_a_second_code": "Psi4 1.11 repeated ωB97M-V's single points for 56 small molecules drawn at random, from its own first guess and with no search for the electronic state. Of 99 adiabatic ionisation energies and affinities, 88 agree within 0.02 eV (about 0.2% of an ionisation energy, or 1% of an affinity), and 9 differ by over 0.1 eV. In 8 of those Psi4's total energies are the higher, as they would be if it stopped in a higher state. The median difference is 0.3 meV. ", "ionisation": {"vertical_ionisation_energy": {"eV": {"ωB97M-V": 7.07, "PBE0-D3(BJ)": 6.93, "r²SCAN-D4": 6.91, "B2GP-PLYP-D3(BJ)": 6.96, "CCSD(T)": 7.11}, "agreement": "They agree on its sign, and span 0.20 eV (3% of ωB97M-V's).", "of_which_eV": {"spin–orbit": 0.0}}, "adiabatic_ionisation_energy": {"eV": {"ωB97M-V": 6.7, "PBE0-D3(BJ)": 6.59, "r²SCAN-D4": 6.54, "B2GP-PLYP-D3(BJ)": 6.58, "CCSD(T)": 6.7}, "agreement": "They agree on its sign, and span 0.16 eV (2% of ωB97M-V's).", "of_which_eV": {"zero-point": 0.04, "spin–orbit": 0.0}}, "the_ion's_relaxation_from_the_neutral's_structure_in_ωB97M-V_eV": -0.41, "the_orbital_that_is_emptied_in_ωB97M-V": {"percent_on": {"Ga 4p": 38, "Ga 4s": 29, "H 1s": 25, "beyond the free atoms' filled and partly filled shells": 4}, "rms_radius_Å": 1.9, "without_that_electron_it_is_a": "doublet"}}, "attachment": {"notes": ["At the neutral's structure, GaH(NMe3)⁻ isn't bound in these calculations, so no vertical affinity is given.", "No form of GaH(NMe3)⁻ was found that holds its electron and lies less than 1 eV above GaH(NMe3), in ωB97X-D3(BJ) and without zero-point energy.", "With its dipole of 3.9 D in ωB97M-V, the neutral may hold an electron very weakly at its own structure, farther out than these bases reach."]}, "breaking": {"a_threshold_is": "The least energy that an electron has to bring, for two parts at rest in their lowest forms. An ion can appear later than that, since no barrier or rate of breaking is calculated, and attachment happens only at the molecule's resonances, which aren't calculated either. A negative threshold means that the step gives out energy. To break a bond into neutrals or an ion pair, an electron usually has to excite the molecule first, which can take several eV more than the energy given. Only the breaks that are listed were calculated, and another, such as one within a ligand or the loss of H2 or HX, may need less.", "breaks": [{"parts": [{"species": "Ga(NMe3)", "name": "(trimethylamine)gallium", "spins": {"Ga(NMe3)": "doublet", "Ga(NMe3)⁺": "singlet"}, "in_ωB97M-V_eV": {"adiabatic ionisation energy": 4.66}, "notes": ["The lowest form found of Ga(NMe3)⁻ doesn't hold its electron in ωB97M-V."]}, {"species": "H", "name": "hydrogen atom", "spins": {"H": "doublet", "H⁺": "singlet", "H⁻": "singlet"}, "in_ωB97M-V_eV": {"adiabatic ionisation energy": 13.45, "adiabatic electron affinity": 0.76}}], "thresholds": [{"bond dissociation energy at 0 K": "GaH(NMe3) → Ga(NMe3) + H", "eV": {"ωB97M-V": 2.93, "PBE0-D3(BJ)": 2.75, "r²SCAN-D4": 2.82, "B2GP-PLYP-D3(BJ)": 2.81, "CCSD(T)": 2.92}, "agreement": "They agree on its sign, and span 0.18 eV (6% of ωB97M-V's).", "of_which_eV": {"zero-point": -0.15, "spin–orbit": -0.02}}, {"dissociative ionisation": "e⁻ + GaH(NMe3) → Ga(NMe3)⁺ + H + 2 e⁻", "eV": {"ωB97M-V": 7.59, "PBE0-D3(BJ)": 7.5, "r²SCAN-D4": 7.67, "B2GP-PLYP-D3(BJ)": 7.45, "CCSD(T)": 7.61}, "agreement": "They agree on its sign, and span 0.22 eV (3% of ωB97M-V's).", "of_which_eV": {"zero-point": -0.14, "spin–orbit": 0.0}, "dissociation_energy_of_GaH(NMe3)⁺_into_these_in_ωB97M-V_eV": 0.88}, {"dissociative ionisation": "e⁻ + GaH(NMe3) → Ga(NMe3) + H⁺ + 2 e⁻", "eV": {"ωB97M-V": 16.38, "PBE0-D3(BJ)": 16.38, "r²SCAN-D4": 16.43, "B2GP-PLYP-D3(BJ)": 16.38, "CCSD(T)": 16.52}, "agreement": "They agree on its sign, and span 0.14 eV (1% of ωB97M-V's).", "of_which_eV": {"zero-point": -0.15, "spin–orbit": -0.02}, "dissociation_energy_of_GaH(NMe3)⁺_into_these_in_ωB97M-V_eV": 9.67}, {"dissociative attachment": "e⁻ + GaH(NMe3) → Ga(NMe3) + H⁻", "eV": {"ωB97M-V": 2.16, "PBE0-D3(BJ)": 2.16, "r²SCAN-D4": 2.14, "B2GP-PLYP-D3(BJ)": 2.3, "CCSD(T)": 2.19}, "agreement": "They agree on its sign, and span 0.16 eV (7% of ωB97M-V's).", "of_which_eV": {"zero-point": -0.15, "spin–orbit": -0.02}}, {"ion pair": "e⁻ + GaH(NMe3) → Ga(NMe3)⁺ + H⁻ + e⁻", "eV": {"ωB97M-V": 6.83, "PBE0-D3(BJ)": 6.92, "r²SCAN-D4": 6.99, "B2GP-PLYP-D3(BJ)": 6.94, "CCSD(T)": 6.89}, "agreement": "They agree on its sign, and span 0.16 eV (2% of ωB97M-V's).", "of_which_eV": {"zero-point": -0.14, "spin–orbit": 0.0}}]}, {"parts": [{"species": "GaH", "name": "gallium monohydride", "spins": {"GaH": "singlet", "GaH⁺": "doublet", "GaH⁻": "doublet"}, "in_ωB97M-V_eV": {"adiabatic ionisation energy": 8.45, "adiabatic electron affinity": 0.05}}, {"species": "NMe3", "name": "trimethylamine", "spins": {"NMe3": "singlet", "NMe3⁺": "doublet"}, "in_ωB97M-V_eV": {"adiabatic ionisation energy": 7.72}, "notes": ["No form of NMe3⁻ was found that holds its electron and lies less than 1 eV above NMe3, in ωB97X-D3(BJ) and without zero-point energy."]}], "thresholds": [{"bond dissociation energy at 0 K": "GaH(NMe3) → GaH + NMe3", "eV": {"ωB97M-V": 0.57, "PBE0-D3(BJ)": 0.61, "r²SCAN-D4": 0.67, "B2GP-PLYP-D3(BJ)": 0.66, "CCSD(T)": 0.62}, "agreement": "They agree on its sign, and span 0.10 eV (18% of ωB97M-V's).", "of_which_eV": {"zero-point": -0.08, "spin–orbit": 0.0}}, {"dissociative ionisation": "e⁻ + GaH(NMe3) → GaH⁺ + NMe3 + 2 e⁻", "eV": {"ωB97M-V": 9.02, "PBE0-D3(BJ)": 8.97, "r²SCAN-D4": 9.01, "B2GP-PLYP-D3(BJ)": 9.01, "CCSD(T)": 9.11}, "agreement": "They agree on its sign, and span 0.14 eV (2% of ωB97M-V's).", "of_which_eV": {"zero-point": -0.1, "spin–orbit": 0.0}, "dissociation_energy_of_GaH(NMe3)⁺_into_these_in_ωB97M-V_eV": 2.31}, {"dissociative ionisation": "e⁻ + GaH(NMe3) → GaH + NMe3⁺ + 2 e⁻", "eV": {"ωB97M-V": 8.29, "PBE0-D3(BJ)": 8.17, "r²SCAN-D4": 8.13, "B2GP-PLYP-D3(BJ)": 8.36, "CCSD(T)": 8.44}, "agreement": "They agree on its sign, and span 0.31 eV (4% of ωB97M-V's).", "of_which_eV": {"zero-point": -0.13, "spin–orbit": 0.0}, "dissociation_energy_of_GaH(NMe3)⁺_into_these_in_ωB97M-V_eV": 1.59}, {"dissociative attachment": "e⁻ + GaH(NMe3) → GaH⁻ + NMe3", "eV": {"ωB97M-V": 0.52, "PBE0-D3(BJ)": 0.41, "r²SCAN-D4": 0.36, "B2GP-PLYP-D3(BJ)": 0.59, "CCSD(T)": 0.51}, "agreement": "They agree on its sign, and span 0.23 eV (44% of ωB97M-V's).", "of_which_eV": {"zero-point": -0.1, "spin–orbit": -0.03}}, {"ion pair": "e⁻ + GaH(NMe3) → GaH⁻ + NMe3⁺ + e⁻", "eV": {"ωB97M-V": 8.24, "PBE0-D3(BJ)": 7.97, "r²SCAN-D4": 7.83, "B2GP-PLYP-D3(BJ)": 8.29, "CCSD(T)": 8.33}, "agreement": "They agree on its sign, and span 0.50 eV (6% of ωB97M-V's).", "of_which_eV": {"zero-point": -0.14, "spin–orbit": -0.03}}]}], "notes": ["In ωB97M-V the lowest dissociative ionisation here is e⁻ + GaH(NMe3) → Ga(NMe3)⁺ + H + 2 e⁻, at 7.59 eV. It's the lowest in the other methods too.", "In ωB97M-V the lowest dissociative attachment here is e⁻ + GaH(NMe3) → GaH⁻ + NMe3, at 0.52 eV. It's the lowest in the other methods too."]}, "structures": [{"species": "GaH(NMe3)", "spin": "singlet", "spins_relaxed": ["singlet", "triplet"], "starts_relaxed": {"by the learned potential": 46, "by DFT": 2}, "in_ωB97X-D3(BJ)": {"parts": [{"part": "Ga", "count": 1, "Hirshfeld_charge_e": 0.02}, {"part": "H", "count": 1, "distances_Å": {"Ga–H": 1.691}, "Hirshfeld_charge_e": -0.22}, {"part": "NMe3", "count": 1, "distances_Å": {"Ga–N": 2.342}, "Hirshfeld_charge_e": 0.2}], "angles_degrees": {"H–Ga–N": [84]}, "zero_point_energy_eV": 3.48, "atoms_Å": "Ga 0.000 0.000 0.000; H -1.649 -0.043 -0.373; C -1.549 1.513 2.227; N -0.570 1.918 1.217; C -1.145 2.875 0.271; C 0.640 2.456 1.842; H -2.437 1.104 1.726; H -1.846 2.363 2.871; H -1.113 0.729 2.865; H -2.042 2.437 -0.187; H -0.413 3.088 -0.525; H -1.411 3.829 0.766; H 0.421 3.368 2.431; H 1.082 1.697 2.503; H 1.379 2.699 1.064"}}, {"species": "GaH(NMe3)⁺", "spin": "doublet", "⟨S²⟩_in_ωB97M-V": 0.75, "starts_relaxed": {"by the learned potential": 20, "by DFT": 2}, "in_ωB97X-D3(BJ)": {"parts": [{"part": "Ga", "count": 1, "Hirshfeld_charge_e": 0.54, "Hirshfeld_spin": 0.72}, {"part": "H", "count": 1, "distances_Å": {"Ga–H": 1.589}, "Hirshfeld_charge_e": -0.06, "Hirshfeld_spin": 0.17}, {"part": "NMe3", "count": 1, "distances_Å": {"Ga–N": 2.057}, "Hirshfeld_charge_e": 0.52, "Hirshfeld_spin": 0.11}], "angles_degrees": {"H–Ga–N": [108]}, "zero_point_energy_eV": 3.523, "atoms_Å": "Ga 0.000 0.000 0.000; H 1.529 -0.316 -0.299; C 0.157 2.444 -1.483; N -0.248 2.039 -0.111; C 0.668 2.636 0.897; C -1.653 2.441 0.158; H -0.512 1.977 -2.220; H 1.193 2.131 -1.672; H 0.088 3.539 -1.585; H 0.373 2.309 1.905; H 1.701 2.322 0.692; H 0.611 3.735 0.850; H -1.747 3.535 0.090; H -1.944 2.114 1.166; H -2.319 1.973 -0.580"}}], "run_times": ["search over shapes, conformers and spins, with the learned potential OrbMol-v2, 2 runs (14 to 15 atoms): 65 to 68 s each on 4 vCPUs (AMD EPYC).", "ωB97X-D3(BJ) relaxations of a neutral species, with its vibrations, and its single points in four functionals and with spin–orbit coupling, and its ions at that structure, its Hartree–Fock orbitals and its dipole in small fields, in PySCF, 5 runs (1 to 15 atoms): 6 to 1,209 s each on 4 vCPUs (AMD EPYC, Intel Xeon).", "CCSD(T) in a quadruple-zeta basis, in PySCF, 6 runs (14 to 15 atoms): 194 to 1,682 s each on 16 vCPUs (AMD EPYC, Intel Xeon).", "search over the ions' shapes, conformers and spins, with the learned potential OrbMol-v2, 3 runs (13 to 15 atoms): 41 to 59 s each on 4 vCPUs (AMD EPYC).", "ωB97X-D3(BJ) relaxations of a cation, with its vibrations, and its single points in four functionals and with spin–orbit coupling, in PySCF, 5 runs (1 to 15 atoms): 4 to 472 s each on 4 vCPUs (AMD EPYC, Intel Xeon).", "ωB97X-D3(BJ) relaxations of an anion, in PySCF, 3 runs (13 to 15 atoms): 129 to 1,505 s each on 4 vCPUs (AMD EPYC).", "CCSD(T) in a quadruple-zeta basis, in PySCF, 6 runs (1 to 2 atoms): 4 to 31 s each on 4 vCPUs (AMD EPYC).", "ωB97X-D3(BJ) relaxations of an anion, with its vibrations, and its single points in four functionals and with spin–orbit coupling, in PySCF, 2 runs (1 to 2 atoms): 4 to 44 s each on 4 vCPUs (AMD EPYC).", "CCSD(T) in a quadruple-zeta basis, in PySCF, 2 runs (13 atoms): 190 to 281 s each on 8 vCPUs (AMD EPYC, Intel Xeon)."]}